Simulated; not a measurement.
{"formula": "SiC", "space_group": "R3m", "property": "point defect", "of": {"defect": "C vacancy", "site": ["C", "3a", 0, 0, 0.25]}, "method": {"name": "DD-RSH-CAM supercell at one k-point, with the atoms held where r²SCAN left them after a search in PBEsol, and corrected for its size", "program": "VASP 6.6.1, with our DFT code for the band gap and the permittivities, and pydefect 0.10.1 for the correction", "known_error": "Seven anion vacancies' levels were 0.2 eV from measured ones on average."}, "notes": ["The exact exchange is cut off at 7.4 Å, the radius of a sphere of the supercell's volume, but the nearest images lie only 9.2 Å apart. A bond's or an ion's electrons spread over an Å or two, so they partly exchange with their own copies, which lowers the valence band, and can put a level in DD-RSH-CAM too high in the gap by perhaps 0.2 eV.", "The remaining notes are on the crystal's structure and ground state.", "The gap in r²SCAN is typically 20 to 30% too narrow, by our tests."], "caution": "Some of these results are doubtful; see the notes after them.", "values": {"stable_charges": null, "transition_levels": null}, "structure": {"cell": {"a": 3.078, "c": 68.004}, "sites": [["Si", "3a", 0, 0, 0], ["Si", "3a", 0, 0, 0.0741], ["Si", "3a", 0, 0, 0.1482], ["Si", "3a", 0, 0, 0.2223], ["Si", "3a", 0, 0, 0.2963], ["Si", "3a", 0, 0, 0.4445], ["Si", "3a", 0, 0, 0.5926], ["Si", "3a", 0, 0, 0.7037], ["Si", "3a", 0, 0, 0.8519], ["C", "3a", 0, 0, 0.0278], ["C", "3a", 0, 0, 0.1019], ["C", "3a", 0, 0, 0.1759], ["C", "3a", 0, 0, 0.25], ["C", "3a", 0, 0, 0.3241], ["C", "3a", 0, 0, 0.4723], ["C", "3a", 0, 0, 0.6205], ["C", "3a", 0, 0, 0.7316], ["C", "3a", 0, 0, 0.8797]], "relaxed_in": "r²SCAN", "starting_structure": "a measured one from the Crystallography Open Database"}, "ground_state": {"method": "r²SCAN", "program": "our DFT code", "energy_above_hull_meV_per_atom": 0, "magnetic_order": "none"}, "notes_on_the_results": {"notes": ["Charges from +4 to −2 were calculated, in a supercell of 162 atoms whose images lie 9.2 Å apart. There, at one mean-value k-point, away from Γ, VASP relaxed 20 defect structures with PBEsol, and then, with r²SCAN, the best at each charge that the defect held. A relaxation stops, often at its first step in the second functional, once it is predicted to gain under 4 meV more in the first or 8 meV in the second, and that gain is counted. One that runs out of steps may have up to 50 meV left. The size correction (after Kumagai and Oba) uses a static permittivity of 9.8 to 10.3 by axis. Of three sites it is on the one that is lowest at a charge of +4, by 0.03 and 0.18 eV in PBEsol. Its other charges were started only there, and on another site its levels may differ. Of the nine sites that C has, only three were calculated.", "VASP then ran DD-RSH-CAM on five of the defect's structures and on the perfect cell, with the atoms held. Those are the states that were stable in r²SCAN or might become so, and the hybrid hasn't tested any other charge. The valence-band top is the perfect cell's highest level, moved by r²SCAN's step from its k-point to the true top, and the gap of 3.1 eV is DD-RSH-CAM's by our DFT code. DD-RSH-CAM's share of exact exchange falls from 100% at short range to 15% at long range, which is the inverse of the crystal's electronic permittivity, and is half way between at 0.3 Å.", "Its levels in DD-RSH-CAM aren't settled, since the exact exchange reaches too far for a supercell of this shape.", "Counting from the valence-band top, the study from r²SCAN's energies, in HSE06's gap of 2.9 eV, has (+2/+1) at 1.68 eV; (+1/0) at 2.01 eV; (0/−1) at 2.78 eV; (−1/−2) at 2.88 eV. That puts (+2/+1) 1.23 eV, (+1/0) 0.91 eV, (0/−1) 0.14 eV and (−1/−2) 0.04 eV below HSE06's conduction-band bottom.", "These further numbers aren't settled. By DD-RSH-CAM's own states, at +2, +1, 0, −1 and −2, (+2/+1) lies 1.23 eV below the conduction-band bottom, (+1/0) lies 1.03 eV below the conduction-band bottom, (0/−1) lies 0.14 eV below the conduction-band bottom and (−1/−2) lies 0.05 eV below the conduction-band bottom."]}, "run_times": {"this_property": ["Our DFT code, r²SCAN DFPT permittivity and Born charges with their ground state (18 atoms, 64 k-points, further k-points of its own for the field's response): 14 s on 16 vCPUs (AMD EPYC).", "Our DFT code, RPA@r²SCAN dielectric matrix at one q-point with its ground state (18 atoms, 16 k-points, 776 empty bands, 150 eV screening cutoff): 15 s on 16 vCPUs (AMD EPYC).", "Our DFT code, DD-RSH-CAM single point (18 atoms, 64 k-points): 27 s on 16 vCPUs (Intel Xeon 6975P-C).", "Our DFT code, DD-RSH-CAM's screened stand-in single point with band energies (18 atoms, 64 k-points, bands at 2 k-points): 57 s on 16 vCPUs (Intel Xeon).", "Our DFT code, r²SCAN single point (18 atoms, 64 k-points): 4 s on 4 vCPUs (Intel Xeon 6975P-C).", "Our DFT code, HSE06 single point with band energies (18 atoms, 64 k-points, bands at 2 k-points): 58 s on 16 vCPUs (Intel Xeon).", "Our DFT code, r²SCAN single point with band energies (18 atoms, 100 k-points, bands at 4 k-points): 8 s on 4 vCPUs (AMD EPYC).", "Our DFT code, r²SCAN DFPT Γ-point phonons, permittivity and Born charges with their ground state (18 atoms, 64 k-points, further k-points of its own for the field's response): 91 s on 4 vCPUs (Intel Xeon 6975P-C).", "pydefect, finite-size charge corrections, 25 runs: 2 to 4 s each on 4 vCPUs, summing to 63 s.", "Its runs, timed or not, include those on the perfect crystal, and the semilocal search for the defect's structures."]}}